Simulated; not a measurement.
{"formula": "YAl6Si18O2N30", "space_group": "P1", "property": "band gap", "method": {"name": "HSE06, without phonons or spin–orbit coupling", "program": "dft", "known_error": "We have no test on such magnets, and in our tests on 44 magnetic insulators of 3d metals HSE06 missed the measured gap by 0.7 eV on average."}, "notes": ["Whether the gap is direct is judged in the zone of the magnetic cell, which is twice as large as the crystal's primitive cell and folds its bands.", "The remaining notes are on the crystal's structure and ground state.", "r²SCAN can choose the wrong magnetic order, or give one to a crystal that really has none."], "values": {"band_gap_eV": 1.1, "gap_type": "direct", "least_direct_gap_eV": 1.1, "sizes_of_the_largest_moments_within_atomic_spheres_μB": {"N": 0.3}}, "structure": {"cell": {"a": 7.883, "b": 7.881, "c": 11.339, "alpha": 89.58, "beta": 89.95, "gamma": 60.38}, "sites": [["Y", "1a", 0.0011, -0.001, 0.0013], ["Al", "1a", 0.0971, 0.7656, 0.7327], ["Al", "1a", 0.1846, 0.5798, 0.9859], ["Al", "1a", 0.4154, 0.7617, 0.8794], ["Al", "1a", 0.5085, 0.5881, 0.1375], ["Al", "1a", 0.7562, 0.8449, 0.8818], ["Al", "1a", 0.7562, 0.8422, 0.3888], ["Si", "1a", 0.1068, 0.7504, 0.2464], ["Si", "1a", 0.1447, 0.1191, 0.7361], ["Si", "1a", 0.1603, 0.1072, 0.2423], ["Si", "1a", 0.1774, 0.5883, 0.4878], ["Si", "1a", 0.2384, 0.1922, 0.491], ["Si", "1a", 0.2468, 0.1922, 0.9874], ["Si", "1a", 0.4174, 0.7634, 0.3813], ["Si", "1a", 0.5091, 0.5883, 0.6376], ["Si", "1a", 0.5757, 0.9409, 0.6354], ["Si", "1a", 0.5856, 0.2452, 0.9892], ["Si", "1a", 0.5873, 0.2427, 0.4887], ["Si", "1a", 0.5885, 0.9358, 0.135], ["Si", "1a", 0.7467, 0.1626, 0.2396], ["Si", "1a", 0.7498, 0.1645, 0.7322], ["Si", "1a", 0.8352, 0.4171, 0.3845], ["Si", "1a", 0.8429, 0.4227, 0.8842], ["Si", "1a", 0.9208, 0.5147, 0.63], ["Si", "1a", 0.9311, 0.5119, 0.1378], ["O", "1a", 0.3409, 0.6881, 0.0126], ["O", "1a", 0.3581, 0.6689, 0.506], ["N", "1a", 0.0055, 0.0072, 0.2095], ["N", "1a", 0.0162, 0.7559, 0.8837], ["N", "1a", 0.0244, 0.7224, 0.3785], ["N", "1a", 0.0558, 0.6282, 0.6171], ["N", "1a", 0.0648, 0.6309, 0.1332], ["N", "1a", 0.2487, 0.0347, 0.88], ["N", "1a", 0.2785, 0.0199, 0.3787], ["N", "1a", 0.3185, 0.0711, 0.6267], ["N", "1a", 0.3252, 0.0616, 0.1232], ["N", "1a", 0.3372, 0.3452, 0.4615], ["N", "1a", 0.3473, 0.6843, 0.2633], ["N", "1a", 0.3504, 0.3296, 0.9543], ["N", "1a", 0.358, 0.6762, 0.7488], ["N", "1a", 0.6241, 0.3392, 0.62], ["N", "1a", 0.6424, 0.3205, 0.1195], ["N", "1a", 0.6535, 0.0051, 0.5122], ["N", "1a", 0.6594, 0.0076, 0.7537], ["N", "1a", 0.6651, 0.6635, 0.3833], ["N", "1a", 0.6662, -0.0005, 0.2562], ["N", "1a", 0.6676, 0.6829, 0.6333], ["N", "1a", 0.679, 0.0001, 0.0142], ["N", "1a", 0.6771, 0.663, 0.8968], ["N", "1a", 0.6821, 0.6824, 0.1298], ["N", "1a", 0.7181, 0.2786, 0.3743], ["N", "1a", 0.7349, 0.2695, 0.8789], ["N", "1a", 0.9848, 0.3543, 0.2578], ["N", "1a", 0.9808, 0.3705, 0.7569], ["N", "1a", 0.9876, 0.3609, 0.5057], ["N", "1a", 0.9933, 0.0304, 0.7043], ["N", "1a", 0.9963, 0.3568, 0.0104]], "relaxed_in": "r²SCAN", "starting_structure": "a calculated one from the Materials Project"}, "ground_state": {"method": "r²SCAN", "program": "dft", "energy_above_hull_meV_per_atom": 101, "band_gap_eV": 0.36, "magnetic_order": "antiferromagnetic"}, "run_times": {"this_property": ["HSE06 single point with band energies (114 atoms, 9 k-points, bands at 2 k-points, spin-polarised): 6.6 min on 32 vCPUs (Intel Xeon)."]}}